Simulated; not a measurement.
{"material": "Cr(110) on Zr-ended SrZrO₃(101) (orthorhombic perovskite structure)", "family": "metal films on oxides and halides", "design": {"metal": "Cr(110)", "substrate": "SrZrO3(101):Zr"}, "interface": "Cr(110) on Zr-ended SrZrO₃(101) (orthorhombic perovskite structure)", "metal_structure": "bcc", "model": "A clean film on a clean face, at 0 K. It is strained to a common cell with at least six of its atoms to a layer, and never to a smaller one or a multiple of that, even where the two lattices match, so it usually meets the face at many different sites. The work of adhesion is the work to part them, or twice the metal's surface energy if that is less. The contact angle follows from it by the Young–Dupré equation.", "method": "r²SCAN+rVV10 with PAW at 450 eV, in our DFT code. The learned potential PET-MAD searched for the face's reconstruction and the film's placing, and DFT relaxed the lowest that it found, with the ceramic's lower half held and the film's outer layers rigid. There is no dipole correction. Each material's crystal and surface energy, and an insulator's band edges, were calculated once beforehand, and aren't among this design's timed runs.", "check_against_measurements": {"summary": "The work of adhesion was compared with published wetting, mostly read at second hand (Harding 1970, Ogino 1973, Li 1992, Gladkikh 2015, and others). Nearly all is of liquid drops, whose works were divided by 0.78, the median ratio of the liquids' measured tensions to the calculated surface energies. On 46 pairs, changes were 0.73 J/m² off, against 0.84 for predicting none, but changes of substrate alone were no better than predicting none, and Fe, Co and Ni on silica came out about 1 J/m² too low. So the least change is supported only for a change of metal. A single contact angle, fitted to all pairs, does better, at 0.60. Pairs that reacted in the laboratory were left out, though some are allowed here, such as Ti on MgO. The angle was not scored, and the height and the barrier are unchecked. Three pairs that were found later, on Y₂O₃ and BaTiO₃, were missed by 0.4 to 0.6 J/m², and leave those figures nearly as they are. Only 16 of the listed crystals were compared, so the rest are unchecked, as are films of Sb, Bi and compounds.", "properties": {"work of adhesion": {"bar": "missed, with an error in a change of 0.73 J/m² where at most 0.45 was allowed, and 73% of signs right where 80% were needed", "least_change_taken_as_resolved": "0.8 J/m²"}}, "failed": {"a work of adhesion's change between two substrates": "an error in a change of 0.68 J/m², against a bar of 0.45 and 0.60 for predicting no change"}}, "known_limit": "The work to part is the strained film's, while the metal's surface energy is the unstrained one. The contact angle, the cap on the work of adhesion and any interface energy therefore mix the two, and may be biased where the strain changes the film's area by over 5%, as it does in this cell. The size of that bias wasn't calculated.", "warnings": ["This face's ending names its highest atoms, or an ionic crystal's highest cation, which needn't make up its whole outer plane.", "To fit the cell, the film is strained by over 7% in one direction, far more than a thick film would hold. The work to part is that strained film's, while the metal's surface energy, which sets the contact angle and caps the work of adhesion, is the unstrained one.", "This method makes chromium far too magnetic, with 2.4 to 2.8 μB inside test films and a lattice constant of 2.945 Å in our DFT code, and 2.7 μB and 2.950 Å for the crystal in VASP, against a measured 0.62 μB and 2.884 Å (as quoted by Harris-Lee et al. 2021, arXiv:2103.02532). Held nonmagnetic, in cells of other strains, its surface energy was a quarter higher, and its work to part about 0.1 J/m² higher on three oxides and 1.0 higher on one nitride. So its values needn't be real chromium's.", "The pair was screened for reactions by a potential with no spin, which can miss this metal's."], "work_of_adhesion_J_per_m2": 1.95, "work_to_part_J_per_m2": 1.95, "work_to_part_before_sides_relax_J_per_m2": 3.27, "work_to_part_by_PET_MAD_J_per_m2": 1.73, "given_back_as_sides_relax_J_per_m2": {"film": 0.38, "ceramic": 0.94}, "contact_angle_degrees": 112, "metal_surface_energy_J_per_m2": 3.13, "ceramic_surface_energy_mean_of_both_faces_J_per_m2": 1.44, "first_layer_above_highest_ceramic_atom_angstrom": 1.96, "first_layer_to_nearest_ceramic_atom": {"Cr–Sr": {"least_angstrom": 3.55, "mean_angstrom": 4.7, "film_atoms": 12, "film_atoms_near_the_least": 1, "near_means_within_angstrom": 0.35}, "Cr–O": {"least_angstrom": 1.99, "mean_angstrom": 2.62, "film_atoms": 12, "film_atoms_near_the_least": 6, "near_means_within_angstrom": 0.35}, "Cr–Zr": {"least_angstrom": 2.74, "mean_angstrom": 3.02, "film_atoms": 12, "film_atoms_near_the_least": 8, "near_means_within_angstrom": 0.35}}, "in_the_top_angstrom_of_a_cell_of_the_bare_face": "8 O and 4 Zr", "area_angstrom2": 67.2, "film_principal_strains": [-0.0171, -0.0716], "angle_as_laid_between_film_shortest_in_plane_bond_and_face_shortest_repeat_degrees": 33.7, "k_mesh": [3, 3, 1], "electron_barrier_with_HSE06_edges_eV": 1.58, "ceramic_HSE06_gap_on_its_mesh_eV": 5.34, "barrier_range_over_the_middle_atoms_eV": 0.44, "barrier_definition": "The bulk's HSE06 conduction edge, lined up on the electrostatic potential at the slab's middle atoms, less the slab's r²SCAN+rVV10 Fermi level. The range is the span of those atoms' line-ups. That span is between single sites of a thin, relaxed slab, and isn't the mean's error. In 173 test designs the innermost atoms alone moved the mean by at most about 0.25 eV.", "bulk_HSE06_and_r2SCAN_edges_seconds_on_16_CPUs": 61, "crystals": ["SrZrO₃ is indexed in Pnma, with a = 5.824 Å, b = 8.187 Å, c = 5.776 Å, as DFT relaxed it. It started from the Crystallography Open Database's entry 1528398, which PET-MAD relaxed first."], "structure_relaxed_by_PET_MAD": {"cell_angstrom": [[0.0, 8.187, 0.0], [-8.203, 0.0, 0.0], [0.0, 0.0, 25.594]], "elements": ["Sr", "Sr", "O", "O", "O", "O", "Sr", "Sr", "O", "O", "O", "O", "Zr", "Zr", "Zr", "Zr", "O", "O", "O", "O", "Sr", "Sr", "O", "O", "O", "O", "Sr", "Sr", "O", "O", "O", "O", "Zr", "Zr", "Zr", "Zr", "O", "O", "O", "O", "Cr", "Cr", "Cr", "Cr", "Cr", "Cr", "Cr", "Cr", "Cr", "Cr", "Cr", "Cr", "Cr", "Cr", "Cr", "Cr", "Cr", "Cr", "Cr", "Cr", "Cr", "Cr", "Cr", "Cr", "Cr", "Cr", "Cr", "Cr", "Cr", "Cr", "Cr", "Cr", "Cr", "Cr", "Cr", "Cr", "Cr", "Cr", "Cr", "Cr", "Cr", "Cr", "Cr", "Cr", "Cr", "Cr", "Cr", "Cr"], "positions_angstrom": [[-2.002, 6.142, 5.512], [-6.499, 6.141, 5.531], [-3.818, 3.743, 5.502], [-3.817, 0.35, 5.502], [-0.202, 4.5, 5.5], [-0.201, 7.784, 5.501], [-5.771, 2.047, 5.718], [-1.976, 2.047, 5.717], [-7.9, 2.047, 7.051], [-6.089, 4.44, 7.231], [-6.089, 7.843, 7.231], [-3.619, 6.141, 7.321], [-8.147, 0.014, 7.489], [-8.147, 4.08, 7.488], [-4.026, 8.182, 7.489], [-4.026, 4.1, 7.489], [-4.418, 2.047, 7.766], [-1.981, 3.769, 7.832], [-1.981, 0.325, 7.832], [-0.16, 6.141, 7.92], [-6.15, 6.142, 9.468], [-2.157, 6.14, 9.391], [-7.755, 3.793, 9.637], [-7.754, 0.302, 9.637], [-4.38, 4.355, 9.593], [-4.382, 7.928, 9.594], [-1.764, 2.051, 9.74], [-5.934, 2.049, 9.83], [-3.766, 2.049, 11.44], [-1.91, 4.315, 11.014], [-1.912, 7.97, 11.013], [-7.428, 6.142, 11.622], [-3.89, 8.179, 11.59], [-8.166, -0.098, 11.681], [-8.167, 4.194, 11.68], [-3.891, 4.109, 11.59], [-0.284, 2.048, 12.015], [-6.055, 3.539, 12.026], [-6.059, 0.563, 12.026], [-4.302, 6.144, 11.831], [-5.631, 4.044, 13.925], [-5.628, 8.244, 13.921], [-8.298, 4.192, 14.326], [-8.296, 8.085, 14.326], [-10.929, 4.099, 14.157], [-10.933, 8.179, 14.153], [-4.174, 6.15, 13.79], [-4.002, 2.048, 13.962], [-7.026, 6.141, 13.858], [-6.774, 2.049, 13.35], [-9.674, 6.141, 14.169], [-9.374, 2.051, 13.821], [-5.544, 6.142, 15.915], [-5.549, 2.047, 15.887], [-8.272, 6.139, 16.109], [-8.237, 2.046, 15.949], [-11.037, 6.141, 16.032], [-11.028, 2.047, 15.992], [-4.199, 4.108, 15.936], [-4.198, 8.175, 15.937], [-6.878, 4.105, 16.018], [-6.877, 8.178, 16.017], [-9.674, 4.067, 16.074], [-9.674, 8.214, 16.074], [-5.553, 4.093, 18.011], [-5.553, 8.187, 18.011], [-8.287, 4.093, 18.011], [-8.287, 8.187, 18.011], [-11.022, 4.093, 18.011], [-11.022, 8.187, 18.011], [-4.186, 6.14, 18.011], [-4.186, 2.047, 18.011], [-6.92, 6.14, 18.011], [-6.92, 2.047, 18.011], [-9.654, 6.14, 18.011], [-9.654, 2.047, 18.011], [-5.553, 6.14, 20.094], [-5.553, 2.047, 20.094], [-8.287, 6.14, 20.094], [-8.287, 2.047, 20.094], [-11.022, 6.14, 20.094], [-11.022, 2.047, 20.094], [-4.186, 4.093, 20.094], [-4.186, 8.187, 20.094], [-6.92, 4.093, 20.094], [-6.92, 8.187, 20.094], [-9.654, 4.093, 20.094], [-9.654, 8.187, 20.094]]}, "structure_relaxed_by_DFT": {"cell_angstrom": [[0.0, 8.187, 0.0], [-8.203, 0.0, 0.0], [0.0, 0.0, 25.594]], "elements": ["Sr", "Sr", "O", "O", "O", "O", "Sr", "Sr", "O", "O", "O", "O", "Zr", "Zr", "Zr", "Zr", "O", "O", "O", "O", "Sr", "Sr", "O", "O", "O", "O", "Sr", "Sr", "O", "O", "O", "O", "Zr", "Zr", "Zr", "Zr", "O", "O", "O", "O", "Cr", "Cr", "Cr", "Cr", "Cr", "Cr", "Cr", "Cr", "Cr", "Cr", "Cr", "Cr", "Cr", "Cr", "Cr", "Cr", "Cr", "Cr", "Cr", "Cr", "Cr", "Cr", "Cr", "Cr", "Cr", "Cr", "Cr", "Cr", "Cr", "Cr", "Cr", "Cr", "Cr", "Cr", "Cr", "Cr", "Cr", "Cr", "Cr", "Cr", "Cr", "Cr", "Cr", "Cr", "Cr", "Cr", "Cr", "Cr"], "positions_angstrom": [[-2.002, 6.142, 5.512], [-6.499, 6.141, 5.531], [-3.818, 3.743, 5.502], [-3.817, 0.35, 5.502], [-0.202, 4.5, 5.5], [-0.201, 7.784, 5.501], [-5.771, 2.047, 5.718], [-1.976, 2.047, 5.717], [-7.9, 2.047, 7.051], [-6.089, 4.44, 7.231], [-6.089, 7.843, 7.231], [-3.619, 6.141, 7.321], [-8.147, 0.014, 7.489], [-8.147, 4.08, 7.488], [-4.026, 8.182, 7.489], [-4.026, 4.1, 7.489], [-4.418, 2.047, 7.766], [-1.981, 3.769, 7.832], [-1.981, 0.325, 7.832], [-0.16, 6.141, 7.92], [-6.153, 6.141, 9.47], [-2.158, 6.141, 9.372], [-7.739, 3.796, 9.626], [-7.738, 0.298, 9.625], [-4.396, 4.355, 9.586], [-4.396, 7.926, 9.586], [-1.782, 2.047, 9.706], [-5.924, 2.047, 9.808], [-3.771, 2.047, 11.413], [-1.919, 4.311, 10.952], [-1.918, 7.971, 10.952], [-7.52, 6.141, 11.635], [-3.871, 8.165, 11.568], [-8.191, -0.076, 11.639], [-8.191, 4.171, 11.64], [-3.872, 4.117, 11.569], [-0.335, 2.047, 11.939], [-6.056, 3.557, 12.026], [-6.055, 0.537, 12.026], [-4.303, 6.141, 11.805], [-5.622, 4.085, 13.957], [-5.623, 8.197, 13.957], [-8.278, 4.102, 14.376], [-8.278, 8.18, 14.376], [-10.987, 4.096, 14.215], [-10.987, 8.186, 14.215], [-4.194, 6.141, 13.793], [-4.066, 2.047, 13.918], [-7.039, 6.141, 13.79], [-6.851, 2.047, 13.237], [-9.661, 6.141, 14.18], [-9.477, 2.047, 13.804], [-5.546, 6.141, 16.108], [-5.563, 2.047, 16.084], [-8.278, 6.141, 16.283], [-8.264, 2.047, 16.224], [-11.025, 6.141, 16.234], [-11.012, 2.047, 16.204], [-4.193, 4.096, 16.163], [-4.194, 8.185, 16.163], [-6.897, 4.115, 16.243], [-6.897, 8.167, 16.243], [-9.656, 4.08, 16.279], [-9.656, 8.202, 16.28], [-5.547, 4.094, 18.334], [-5.547, 8.188, 18.334], [-8.281, 4.094, 18.334], [-8.281, 8.188, 18.334], [-11.016, 4.094, 18.334], [-11.016, 8.188, 18.334], [-4.18, 6.141, 18.334], [-4.18, 2.047, 18.334], [-6.914, 6.141, 18.334], [-6.914, 2.047, 18.334], [-9.648, 6.141, 18.334], [-9.648, 2.047, 18.334], [-5.547, 6.141, 20.416], [-5.547, 2.047, 20.416], [-8.281, 6.141, 20.416], [-8.281, 2.047, 20.416], [-11.016, 6.141, 20.416], [-11.016, 2.047, 20.416], [-4.18, 4.094, 20.416], [-4.18, 8.188, 20.416], [-6.914, 4.094, 20.416], [-6.914, 8.188, 20.416], [-9.648, 4.094, 20.416], [-9.648, 8.188, 20.416]]}, "run_times": ["search of a film's placings with PET-MAD (88 atoms): 78 s on 16 vCPUs (AMD EPYC).", "r²SCAN+rVV10 relaxation of a slab in our DFT code, 5 runs (40 to 88 atoms): 51 to 526 s each on 16 vCPUs (AMD EPYC, Intel Xeon).", "r²SCAN+rVV10 levels of a slab in our DFT code (88 atoms): 144 s on 16 vCPUs (AMD EPYC)."]}